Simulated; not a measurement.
{"formula": "TlNiO3", "space_group": "P2_1/c", "property": "refractive index and optical absorption", "method": {"name": "r²SCAN+U by independent particles, moved to HSE06's gap, without excitons, local fields, phonons or spin–orbit coupling", "program": "dft", "known_error": "We have no test on magnets, and in our tests on 54 other crystals with direct gaps over 1.2 eV, it missed the refractive index measured below the gap by 3% on average."}, "notes": ["HSE06 can hold up moments and open a false gap in a compound that is really a metal, as many with one d electron or a mixed valence are.", "The onsets share the error of HSE06's gap. In our tests on 44 magnetic insulators of 3d metals, HSE06 missed the measured gap, mostly an edge of absorption, by 0.7 eV on average, and was usually too wide.", "Coordinates of k are in the reciprocal axes of the conventional cell.", "The remaining notes are on the crystal's structure and ground state.", "In our tests on oxides of divalent Mn or Ni, the gap in r²SCAN with a U was mostly too narrow, by up to 1.8 eV.", "r²SCAN+U can choose the wrong magnetic order, or give one to a crystal that really has none."], "caution": "Some of these results are doubtful; see the notes after them.", "structure": {"cell": {"a": 5.262, "b": 5.383, "c": 9.226, "beta": 124.81}, "sites": [["Tl", "4e", 0.2328, 0.0498, 0.7485], ["Ni", "2a", 0, 0, 0], ["Ni", "2d", 0.5, 0, 0.5], ["O", "4e", 0.1572, 0.1969, 0.4464], ["O", "4e", 0.2487, 0.7128, 0.4403], ["O", "4e", 0.3647, 0.0454, 0.2603]], "relaxed_in": "r²SCAN+U (U = 2.4 eV on Ni)", "starting_structure": "a measured one from the Crystallography Open Database"}, "values": {"refractive_index_at_long_wavelengths": 3.27, "electronic_permittivity": 10.7, "refractive_index_at_589_nm": 3.33, "refractive_index_at_589_nm_by_polarisation": {"along a": 3.02, "along b": 3.23, "perpendicular to the ab plane": 3.7}, "birefringence_at_long_wavelengths": 0.114, "birefringence_at_589_nm": 0.686, "abbe_number": null, "onset_of_direct_absorption_at_1_per_μm_eV": 1.56, "onset_above_band_gap_eV": 0.43, "onset_of_direct_absorption_at_10_per_μm_eV": 1.68, "direct_absorption_at_589_nm_per_μm": 37, "efficiency_of_an_ideal_solar_cell_0.5_μm_thick_by_direct_absorption_percent": 21.6}, "ground_state": {"method": "r²SCAN+U", "program": "dft", "energy_above_hull_meV_per_atom": 49, "magnetic_order": "ferromagnetic"}, "notes_on_the_results": {"notes": ["Every transition is moved up by 0.87 eV, which makes the least direct gap 1.40 eV, as in HSE06. The band gap in HSE06 is 1.13 eV, and without phonons nothing is absorbed between the two.", "The transition across r²SCAN+U's least direct gap, at the zone-boundary point k = (0.5, 0, −1), is weak: its Kane energy 2|p|²/m is 0.05 eV, as a mean over polarisations. The first transition at that point whose mean Kane energy is 1 eV or more lies 0.34 eV higher.", "Some polarisation reaches 1 per μm at 1.49 eV, and at 1.59 eV all of them do, a spread of 0.10 eV. The first polarisation lies along b and the last at 12° from a, 90° apart.", "Up to 8 eV, the mean ε₂, smoothed by 0.1 eV, has peaks of 17 at 1.9 eV, 8.1 at 3.7 eV and 6.1 at 5.8 eV.", "Light of 589 nm lies above the direct gap, so the index there is the real part of a complex one, which we haven't tested and which can change fast with the wavelength. The mean index doesn't rise from 656 nm to 486, where it is 3.84 and 2.52, so it has no Abbe number.", "Sunlight (AM1.5G) offers 43.4 mA/cm² above the band gap of 1.13 eV, of which a film 500 nm thick on a mirror, with no reflection at its front, absorbs 28.4 by direct transitions. With only the radiative loss of a perfect absorber with that gap, a film's efficiency would be 21.6%. That is as uncertain as the absorption near the edge.", "The shift exceeds the gap that it corrects, so the strength of the absorption near the edge is uncertain. Where that absorption is strong, the index is uncertain too, even at long wavelengths. In a magnet one shift for all transitions is crude, and those within an ion's own shell, which colour many such crystals, are missing. If p, d or f levels of Tl form a band edge, spin–orbit coupling mixes them, which can brighten a weak or forbidden transition, though not one that parity forbids, and can shrink the spread between polarisations.", "The remaining notes are on the crystal's structure and ground state.", "The gap depends on the magnetic order: on the k-points of the final runs in r²SCAN+U, an order with opposed spins at +18.0 meV per Ni has a gap about 0.6 eV wider than the given order's."]}, "run_times": {"this_property": ["HSE06 single point with band energies (20 atoms, 36 k-points, bands at 10 k-points, spin-polarised): 59 s on 16 vCPUs (AMD EPYC).", "r²SCAN+U single point with independent-particle optics (20 atoms, 192 k-points, 171 bands, k·p interpolation between the k-points, spin-polarised): 86 s on 16 vCPUs (AMD EPYC).", "r²SCAN+U single point with independent-particle optics (20 atoms, 192 k-points, 1 k-point for the optics, 45 empty bands, spin-polarised): 86 s on 16 vCPUs (AMD EPYC).", "Together these used 62 vCPU-minutes."]}}